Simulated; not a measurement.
{"what": "The least recoil energy that knocks Cl off a surface, as in sputtering and in the ion step of plasma atomic layer etching", "surface": "bare Ge(100), with buckled dimers (p(2×2)), then modified (added Cl: 10 in the cell, or 7.8 per nm²)", "kick": "It's given to the Cl atom, along the outward normal.", "series": "Other records change the material, its ending, the modifier, its coverage, the kicked atoms or the angle.", "method": "Born–Oppenheimer molecular dynamics in plane-wave PAW DFT, with r²SCAN in VASP, a cutoff of 400 eV and no dipole correction. It has a shifted 2×2 mesh, Gaussian smearing of 0.08 eV, whose free energy it follows, and the PAW files Cl, Ge and H.", "search": "The kicked atoms are given one common velocity, and the rest start still, at 0 K. Velocity Verlet moves them on VASP's forces, with no thermostat and a time step that keeps each move under about 0.1 Å. As bonds stretch, the electrons are solved again from spin-polarised starts, and a lower state is taken. A trial near the threshold then goes back to about where that state became the lower. The energy that it still gains is added to the outward motion of the kicked atoms and their ligands. A trial ends once the leading atom has turned back, or has come clear, with whatever it carries, by 2.5 Å more than the covalent radii's sum and at least 4 Å, or by 0.8 Å less once it's over the whole slab and pulled by under 0.2 eV/Å. One that does neither in 1.6 ps or 700 steps, or that nears the slab's next image, counts as not leaving. One that is clear counts as leaving if it has energy to spare. That is its kinetic energy along the normal, less the binding that remains and the numerical drift of the total energy, of which a hot molecule, or one with atoms that weren't kicked, is charged only its rise's share. The binding comes from the slab and the fragment calculated apart, each neutral and as it stands. Kicks are tried until one that takes it off and one that doesn't lie within 6%. That assumes that a stronger kick never does less, which can fail where the atom runs into others or can take them with it. Where that seemed likely, a weaker kick was tried too.", "limits": "This is one site and one direction, and counts only the first flight. What leaves is taken to be neutral, and the electrons stay in their lowest state that was found. Their total spin is free to change, which a real flight may be too quick for, and would then cost more. There are no vibrations, which would spread the threshold, and no spin–orbit coupling, which would lower it for a heavy open-shell atom. It isn't the ion energy at which sputtering begins, since an ion passes on only part of its energy, and that has to be turned outwards.", "check_against_measurements": "Three thresholds in r²SCAN were checked against electron-beam damage. A threshold's largest part is the energy to free an atom, which was checked by 24 elements' cohesive energies, without zero-point or spin–orbit terms. In r²SCAN those are a mean of 0.36 eV (6%) off, and the differences between elements 0.51 eV (25%), of which 94% have the right sign. The three thresholds meet the marks that were set beforehand, but those differences miss theirs, of 20%, so a comparison between elemental solids is rough. Its bonds to other elements weren't checked.", "slab": "Cl₁₀Ge₅₆H₁₆, over 128 Å². The slab was cut from the bulk crystal, with 7 atomic layers and an H-capped back. The lowest 2 layers and their H are held. Of the surface before its modification: The p(2×2) buckling stands in for the real face's closely related c(4×2). The modified layer is the lowest, in r²SCAN+rVV10 in our DFT code, of those that learned potentials proposed after 8,162 trial structures. A plasma leaves a layer that is less ordered, and often thicker. Its lattice is r²SCAN+rVV10's, from our DFT code. Its free atoms were relaxed in r²SCAN in VASP, to a largest force of 0.04 eV/Å.", "threshold_in_r²SCAN": {"eV": 3.9, "between_eV": [3.846, 4.058], "found": "where the spare energy vanishes, by interpolation", "the_Cl_leaves_just_above_it_as": "Cl₂Ge"}, "the_kicked_atoms": {"about": "In r²SCAN, before the kick. Bonds are judged by distance, up to 1.25 times the covalent radii's sum, but none is counted between a compound's cations, and only one for an H on a non-metal. Bader's charges scatter by about 0.1 e between like atoms, and divide a bond between the host's own atoms unreliably.", "kicked_mass_Da": 35.5, "depth_of_the_Cl_under_the_highest_atom_Å": 0.0, "bonds_to_the_rest_Å": {"Cl–Ge": [2.15]}, "Bader_charges_e": {"the_kicked_Cl": -0.5, "mean_of_the_atoms_that_hold_it": {"Ge": 1.31}}, "the_slab's_gap_on_these_k_points_eV": 1.04}, "frozen_removal_energy": {"about": "The energy to take the kicked atoms far away with every atom frozen, theirs and the slab's, as single points on the r²SCAN structure. The slab and the free atoms are each neutral, and each the lowest that a few starting spins led to. The other methods start from r²SCAN's electronic states, and only rVV10 has long-range dispersion. Nothing relaxes, so it's more than a desorption energy.", "eV": {"r²SCAN": 3.67, "r²SCAN+rVV10": 3.76, "PBEsol": 3.9, "RPBE": 3.38, "HSE06": 3.67}, "the_methods": "agree that it costs energy", "spread_eV": 0.53, "spread_%_of_r²SCAN's": 14.3, "moments_in_r²SCAN_μB": {"free Cl": 1, "the slab that is left": 1.0}}, "trials_in_r²SCAN": [{"kick_eV": 3.269, "outcome": "the Cl turned back", "after_fs": 209, "steps_calculated": 55, "highest_rise_Å": 2.31, "drift_of_the_total_energy_%_of_the_kick": 3.1}, {"kick_eV": 3.646, "outcome": "Cl₂Ge comes clear, but would fall back", "after_fs": 471, "steps_calculated": 117, "highest_rise_Å": 2.65, "spare_eV": -0.03, "gained_by_changes_of_spin_state_eV": 0.04, "drift_of_the_total_energy_%_of_the_kick": 3.0}, {"kick_eV": 3.846, "outcome": "Cl₂Ge comes clear, but would fall back", "after_fs": 619, "steps_calculated": 157, "highest_rise_Å": 2.64, "binding_that_remains_eV": 0.05, "spare_eV": -0.02, "gained_by_changes_of_spin_state_eV": 0.02, "drift_of_the_total_energy_%_of_the_kick": 10.0}, {"kick_eV": 4.058, "outcome": "Cl₂Ge leaves", "after_fs": 380, "steps_calculated": 105, "highest_rise_Å": 2.73, "spare_eV": 0.06, "gained_by_changes_of_spin_state_eV": 0.01, "drift_of_the_total_energy_%_of_the_kick": 5.3}, {"kick_eV": 4.774, "outcome": "Cl comes clear, but would fall back", "after_fs": 168, "steps_calculated": 60, "highest_rise_Å": 3.87, "kinetic_energy_along_the_normal_eV": 0.19, "binding_that_remains_eV": 0.36, "spare_eV": -0.2, "gained_by_changes_of_spin_state_eV": 0.03, "drift_of_the_total_energy_%_of_the_kick": 0.7}, {"kick_eV": 5.037, "outcome": "Cl leaves", "after_fs": 116, "steps_calculated": 49, "highest_rise_Å": 3.56, "kinetic_energy_along_the_normal_eV": 0.71, "binding_that_remains_eV": 0.26, "spare_eV": 0.41, "gained_by_changes_of_spin_state_eV": 0.02, "drift_of_the_total_energy_%_of_the_kick": 0.8}, {"kick_eV": 5.444, "outcome": "Cl leaves", "after_fs": 94, "steps_calculated": 44, "highest_rise_Å": 3.42, "kinetic_energy_along_the_normal_eV": 1.29, "binding_that_remains_eV": 0.23, "spare_eV": 1.02, "gained_by_changes_of_spin_state_eV": 0.03, "drift_of_the_total_energy_%_of_the_kick": 0.8}], "the_slowest_flight_that_left": {"about": "In r²SCAN, after the kick of 4.058 eV. The rise, the kinetic energy and the pull are along the normal, for the centre of mass of the kicked atoms with any ligands that hung on them, less any that have broken away. Their moment is that within the PAW spheres, which hold only part of it.", "columns": ["fs", "rise_Å", "kinetic_energy_eV", "the_cell's_potential_energy_eV", "pull_back_eV_per_Å", "moment_μB"], "rows": [[12.96, 0.59, 3.28, 0.74, 2.05, 0.0], [24.21, 1.02, 2.34, 1.5, 2.13, 0.0], [40.49, 1.53, 1.32, 2.18, 1.87, 0.0], [65.6, 2.05, 0.41, 2.69, 1.68, 0.0], [181.03, 2.51, 0.28, 2.99, 1.4, 0.19]], "hardest_pull_eV_per_Å": 2.16, "at_a_rise_of_Å": 0.94, "as_Cl₂Ge_comes_clear": {"angle_from_the_normal_deg": 26, "kinetic_energy_of_its_sideways_motion_eV": 0.05, "kinetic_energy_of_its_rotation_and_vibration_eV": 0.71, "kinetic_energy_of_the_slab_eV": 0.89, "largest_move_of_an_atom_of_the_slab_Å": 1.63}}, "least_energy_of_a_particle_that_could_give_the_kick": {"about": "By the kinematics of one elastic head-on collision, from the r²SCAN threshold. They hold only for one direct hit from behind the atom, as by an electron that has crossed a thin foil, and aren't thresholds for a plasma's ions.", "an_ion_eV": {"He": 10.7, "Ne": 4.22, "Ar": 3.92, "Kr": 4.67, "Xe": 5.83}, "an_electron_keV": 59.6}, "tests_of_the_method": {"The frozen removal energy in r²SCAN on a Γ-centred 3×3 mesh": {"eV": 3.67, "difference_eV": 0.0, "difference_%": 0.0}}, "structure": {"about": "In Å, with atoms counted from 0.", "cell": [[11.313, 0.0, 0.0], [0.0, 11.313, 0.0], [0.0, 0.0, 27.0]], "symbols": ["Ge", "Ge", "Ge", "Ge", "Ge", "Ge", "Ge", "Ge", "Ge", "Ge", "Ge", "Ge", "Ge", "Ge", "Ge", "Ge", "H", "H", "H", "H", "H", "H", "H", "H", "H", "H", "H", "H", "H", "H", "H", "H", "Ge", "Ge", "Ge", "Ge", "Ge", "Ge", "Ge", "Ge", "Ge", "Ge", "Ge", "Ge", "Ge", "Ge", "Ge", "Ge", "Ge", "Ge", "Ge", "Ge", "Ge", "Ge", "Ge", "Ge", "Ge", "Ge", "Ge", "Ge", "Ge", "Ge", "Ge", "Ge", "Ge", "Ge", "Ge", "Ge", "Ge", "Ge", "Ge", "Cl", "Cl", "Cl", "Cl", "Cl", "Cl", "Cl", "Cl", "Cl", "Ge", "Cl"], "positions": [[8.485, 5.657, 2.938], [0.0, 8.485, 2.938], [8.485, 0.0, 2.938], [0.0, 2.828, 2.938], [2.828, 5.657, 2.938], [5.657, 8.485, 2.938], [2.828, 0.0, 2.938], [5.657, 2.828, 2.938], [9.899, 4.243, 4.352], [1.414, 7.071, 4.352], [9.899, 9.899, 4.352], [1.414, 1.414, 4.352], [4.243, 4.243, 4.352], [7.071, 7.071, 4.352], [4.243, 9.899, 4.352], [7.071, 1.414, 4.352], [7.63, 4.815, 2.007], [9.34, 6.498, 2.007], [0.842, 9.34, 2.007], [10.472, 7.63, 2.007], [7.648, 10.459, 2.0], [9.322, 0.855, 2.0], [10.459, 1.992, 2.0], [0.855, 3.665, 2.0], [1.992, 4.802, 2.0], [3.665, 6.511, 2.0], [4.802, 7.648, 2.0], [6.511, 9.322, 2.0], [1.974, 10.472, 2.007], [3.683, 0.842, 2.007], [4.815, 1.974, 2.007], [6.498, 3.683, 2.007], [0.02, 5.634, 5.763], [2.839, 8.475, 5.761], [11.295, 0.006, 5.769], [2.822, 2.831, 5.768], [5.661, 5.665, 5.769], [8.447, 8.529, 5.765], [5.67, 11.298, 5.783], [8.5, 2.817, 5.76], [1.422, 4.229, 7.242], [4.269, 7.104, 7.212], [1.411, 9.894, 7.14], [4.25, 1.416, 7.153], [7.088, 4.228, 7.148], [9.879, 7.074, 7.075], [7.067, 9.916, 7.297], [9.868, 1.395, 7.234], [2.939, 5.6, 8.626], [5.666, 8.469, 8.736], [2.811, 0.003, 8.53], [5.679, 2.828, 8.547], [8.468, 5.736, 8.513], [11.244, 8.476, 8.492], [8.473, 0.041, 8.774], [-0.001, 2.772, 8.676], [4.455, 4.306, 10.059], [6.986, 6.872, 10.096], [4.193, 9.972, 10.064], [7.029, 1.546, 10.183], [1.468, 7.132, 9.833], [9.958, 9.847, 10.07], [1.447, 1.353, 10.089], [5.97, 5.333, 11.808], [8.485, 8.356, 11.336], [5.006, 0.629, 11.346], [7.831, 3.573, 11.434], [8.729, 3.093, 13.669], [2.315, 8.945, 11.302], [0.546, 10.735, 11.349], [3.312, 2.476, 11.195], [7.961, 4.525, 15.084], [2.882, 3.128, 13.219], [4.958, 0.296, 13.491], [10.872, 3.332, 13.67], [7.168, 9.674, 12.45], [0.202, 5.533, 11.027], [2.792, 8.235, 13.28], [0.102, 11.064, 13.428], [-1.796, 7.339, 12.952], [9.739, 4.207, 9.929], [8.304, 1.165, 14.501]], "held_atoms": [0, 1, 2, 3, 4, 5, 6, 7, 8, 9, 10, 11, 12, 13, 14, 15, 16, 17, 18, 19, 20, 21, 22, 23, 24, 25, 26, 27, 28, 29, 30, 31], "kicked_atoms": [71], "direction_of_the_kick": [0, 0, 1], "moves_of_over_0.2_Å_by_the_end_of_the_trial_at_4.058_eV": {"Ge 66": [-0.16, 0.03, -0.28], "Ge 67": [0.2, 0.08, 3.43], "Cl 71": [2.28, -2.74, 1.77], "Cl 72": [-0.39, -0.1, -0.03], "Cl 73": [-0.19, -0.11, 0.03], "Cl 74": [-1.07, 1.46, 2.07], "Cl 78": [-0.16, 0.36, -0.04], "Cl 81": [-0.01, 1.1, -1.21]}}, "run_times": ["r²SCAN relaxation in VASP (82 atoms): 769 s on 32 vCPUs (AMD EPYC).", "single point in VASP (r²SCAN), 11 runs (78 to 82 atoms): 83 to 486 s each on 32 vCPUs (AMD EPYC, Intel Xeon).", "single points of a free atom or molecule in VASP, in several spin states (r²SCAN), 5 runs (1 to 4 atoms): 31 to 1,022 s each on 16 vCPUs (AMD EPYC, Intel Xeon).", "a leg of a r²SCAN trajectory in VASP, 20 runs (82 atoms): 2,407 to 5,248 s each on 32 vCPUs (AMD EPYC).", "single points in VASP (r²SCAN, r²SCAN+rVV10, PBEsol, RPBE), 2 runs (81 to 82 atoms): 243 to 375 s each on 32 vCPUs (AMD EPYC, Intel Xeon).", "single points of a free atom or molecule in VASP, in several spin states (r²SCAN, r²SCAN+rVV10, PBEsol, RPBE) (1 atoms): 41 s on 16 vCPUs (AMD EPYC).", "r²SCAN single point in VASP, with Bader's charges by critic2 (82 atoms): 112 s on 32 vCPUs (Intel Xeon).", "single points in VASP (r²SCAN, HSE06), 2 runs (81 to 82 atoms): 1,943 to 3,180 s each on 32 vCPUs (AMD EPYC).", "single points of a free atom or molecule in VASP, in several spin states (r²SCAN, HSE06) (1 atoms): 42 s on 16 vCPUs (Intel Xeon)."]}